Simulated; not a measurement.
{"formula": "Y3IrO6", "space_group": "R-3", "property": "relaxed structure and formation energy", "method": {"name": "r²SCAN", "program": "dft", "known_error": "On oxides and halides in our tests, it missed measured formation enthalpies by 0.07 eV per atom and volumes by 1% on average. Its competing phases and elements may have used any of our builds. Put on one zero, their energies agreed within 0.13 meV per atom in nine of ten, but about one magnetic run in fifty ended in another state."}, "notes": ["A learned potential took the relaxation's first steps, and DFT finished it. No distortion of lower symmetry was looked for, except any that an order of spins or orbitals brings, so the crystal may be unstable against one.", "The values with spin–orbit coupling rest on a further run, with no atom moved. All the others leave it out.", "The hull is built from a list of measured and predicted phases of these elements, in the same method. Most of those were relaxed by a learned potential and then loosely by DFT, which in a few left the potential's cell as it was.", "In our tests the cohesive energies of 22 transition metals missed by 0.4 eV per atom on average, and a compound carries its elements' errors in proportion.", "A label such as Ir1 counts that element's sites, in the structure's order.", "The formation energy is relative to hcp Y (ferromagnetic in r²SCAN, unlike the real metal; the moments lower that metal by about 40 meV per Y atom), fcc Ir and O₂ molecules.", "Our list of phases has no other structure of this formula, so none was compared.", "In our tests on compounds of Rh, Ir, Pd, Pt or Au with oxygen or a halogen, the gap in r²SCAN was typically 30 to 50% narrower than HSE06's, which may itself be too wide.", "With spin–orbit coupling a gap in r²SCAN is usually too narrow, so it needn't be nearer the real one than the gap without."], "structure": {"cell": {"a": 9.669, "c": 9.996}, "sites": [["Y", "18f", 0.0464, 0.267, 0.1865], ["Ir", "3a", 0, 0, 0], ["Ir", "3b", 0, 0, 0.5], ["O", "18f", 0.0305, 0.197, 0.8939], ["O", "18f", 0.0366, 0.2094, 0.4017]], "relaxed_in": "r²SCAN", "before_relaxation": {"source": "a calculated one from the Alexandria database", "space_group": "R-3", "cell": {"a": 9.592, "c": 10.631}, "sites": [["Y", "18f", 0.0438, 0.2658, 0.1978], ["Ir", "3a", 0, 0, 0], ["Ir", "3b", 0, 0, 0.5], ["O", "18f", 0.0294, 0.19, 0.8843], ["O", "18f", 0.03, 0.2088, 0.4034]]}}, "values": {"formation_energy_eV_per_atom": -3.049, "energy_above_hull_meV_per_atom": 78, "cohesive_energy_eV_per_atom": 6.7, "band_gap_eV": 2.46, "gap_is_direct": true, "least_direct_gap_eV": 2.46, "density_g_per_cm3": 6.83, "volume_Å3_per_atom": 13.49, "magnetic_order": "none", "formation_energy_with_spin_orbit_eV_per_atom": -3.056, "band_gap_with_spin_orbit_eV": 2.25, "least_direct_gap_with_spin_orbit_eV": 2.25, "dimensions_of_bonding": 3, "is_polar": false, "nearest_neighbours_Å": {"Ir–O": 2.07, "Y–O": 2.21}, "neighbours": {"Y": "7 O (6 at 2.21 to 2.33 and 1 at 2.99 Å)", "Ir1": "6 O at 2.07 Å [IrO₆ octahedron, angles 84 to 96°]", "Ir2": "6 O at 2.11 Å [IrO₆ octahedron, angles 80 to 100°]", "O1": "1 Ir at 2.07 Å and 4 Y (3 at 2.26 to 2.32 and 1 at 2.99 Å)", "O2": "1 Ir at 2.11 Å and 3 Y (1 at 2.21, 1 at 2.26 and 1 at 2.33 Å)"}, "shortest_distances_of_other_pairs_Å": {"Y–Ir": 3.03, "Y–Y": 3.47}, "lowest_mixture_of_other_formulas": [{"formula": "Y2O3", "space_group": "Ia-3", "share_of_atoms": 0.562, "formation_energy_eV_per_atom": -3.871, "structure_is_from": "the Materials Project"}, {"formula": "Y2Ir2O7", "space_group": "Fd-3m", "share_of_atoms": 0.412, "formation_energy_eV_per_atom": -2.303, "structure_is_from": "the Materials Project"}, {"formula": "Ir", "share_of_atoms": 0.025}], "energy_above_that_mixture_meV_per_atom": 78}, "notes_on_the_results": {"notes": ["Through its 7 O, Y shares a face with 1 Ir, edges with 8 Y and 1 Ir, and corners with 2 Y and 2 Ir. Through its 6 O, Ir1 shares faces with 6 Y, and corners with 6 Y. Through its 6 O, Ir2 shares edges with 6 Y, and corners with 6 Y.", "No moments survive from a start with parallel spins.", "The band gap is direct, at the zone-boundary point k = (0.5, 0.5, 0). Here k is in the reciprocal axes of the conventional cell."]}, "run_times": {"relaxation_and_ground_state": ["The learned potential PET-MAD, first guess at the structure, which DFT may not use (20 atoms): 12 s on 4 vCPUs (AMD EPYC).", "r²SCAN single point, 2 runs (20 atoms): 7 s (3×3×3 k-mesh) and 12 s (54 k-points, spin-polarised) on 4 vCPUs (AMD EPYC).", "r²SCAN single point (20 atoms, 160 k-points): 6 s on 16 vCPUs (AMD EPYC).", "r²SCAN relaxation, 2 runs (20 atoms, 54 k-points): 7 s (9 steps) and 7 s (2 steps) on 16 vCPUs (AMD EPYC).", "r²SCAN single point with band energies (20 atoms, 54 k-points, bands at 62 k-points): 6 s on 16 vCPUs (AMD EPYC).", "r²SCAN single point with band energies (20 atoms, 54 k-points, bands at 24 k-points): 12 s on 4 vCPUs (AMD EPYC).", "r²SCAN+SOC single point with band energies, 2 runs (20 atoms, 3×3×3 k-mesh): 8 s (bands at 8 k-points) and 9 s (with a search for the band edges over many further k-points) on 16 vCPUs (AMD EPYC).", "Together these used 14 vCPU-minutes."]}}